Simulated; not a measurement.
{"formula": "YbPdSn", "space_group": "Pnma", "property": "relaxed structure and formation energy", "method": {"name": "r²SCAN", "program": "our DFT code", "known_error": "On alloys and other crystals with few anions or none in our tests, it missed measured formation enthalpies by 0.05 eV per atom and volumes by 1.5% on average. Its competing phases and elements may have used any of our builds. Put on one zero, their energies agreed within 0.13 meV per atom in nine of ten, but about one magnetic run in fifty ended in another state."}, "notes": ["The hull is built from a list of measured and predicted phases of these elements, in the same method. Most of those were relaxed by a learned potential and then loosely by DFT, which in a few left the potential's cell as it was.", "In our tests the cohesive energies of 22 transition metals missed by 0.4 eV per atom on average, and a compound carries its elements' errors in proportion.", "The states at the Fermi level are averaged over about 0.1 eV.", "The formation energy is relative to fcc Yb, fcc Pd (ferromagnetic in r²SCAN, unlike the real metal; the moments lower that metal by about 10 meV per Pd atom) and grey Sn.", "r²SCAN binds trivalent Yb too weakly, by about 0.6 eV for each Yb atom beyond its usual error, and divalent YbCl₂ by 0.4, in our tests against measurement. It also puts Yb's filled 4f levels too high, which narrows the gap of a compound of divalent Yb or closes it. r²SCAN puts grey tin, the reference for Sn, about 0.1 eV per atom too far below white tin, the metal (against the real difference in Mehl et al., arXiv:2010.07168). So a metal's formation energy can be about 0.1 eV too high for each Sn atom, as our fit to measured intermetallics also finds, with a wide scatter. That changes its energy above the hull only where elemental Sn is a competing phase."], "structure": {"cell": {"a": 7.197, "b": 4.629, "c": 7.928}, "sites": [["Yb", "4c", 0.015, 0.25, 0.1979], ["Pd", "4c", 0.2907, 0.25, 0.9075], ["Sn", "4c", 0.1824, 0.25, 0.5814]], "relaxed_in": "r²SCAN", "before_relaxation": {"source": "a calculated one from the Materials Project", "space_group": "Pnma", "cell": {"a": 7.236, "b": 4.549, "c": 8.198}, "sites": [["Yb", "4c", 0.0285, 0.25, 0.182], ["Pd", "4c", 0.2746, 0.25, 0.8805], ["Sn", "4c", 0.1575, 0.25, 0.5649]]}}, "values": {"formation_energy_eV_per_atom": -0.894, "energy_above_hull_meV_per_atom": 0, "cohesive_energy_eV_per_atom": 4.02, "band_gap_eV": 0.0, "states_at_fermi_level_per_eV_per_atom": 0.91, "unenhanced_sommerfeld_coefficient_mJ_per_K2_per_mol_of_atoms": 2.14, "density_g_per_cm3": 10.01, "volume_Å3_per_atom": 22.01, "magnetic_order": "none", "formation_energy_with_spin_orbit_eV_per_atom": -0.906, "band_gap_with_spin_orbit_eV": 0.0, "states_at_fermi_level_with_spin_orbit_per_eV_per_atom": null, "dimensions_of_bonding": 3, "is_polar": false, "nearest_neighbours_Å": {"Pd–Sn": 2.7, "Yb–Pd": 3.04}, "neighbours": {"Yb": "6 Pd at 3.04 to 3.52 Å, 6 Sn at 3.23 to 3.31 Å and 2 Yb at 3.69 Å", "Pd": "4 Sn (3 at 2.70 and 1 at 2.82 Å) and 6 Yb at 3.04 to 3.52 Å", "Sn": "4 Pd (3 at 2.70 and 1 at 2.82 Å) and 6 Yb at 3.23 to 3.31 Å"}, "shortest_distances_of_other_pairs_Å": {"Sn–Sn": 3.73}, "lowest_mixture_of_other_formulas": [{"formula": "Yb3Pd4Sn4", "space_group": "Immm", "share_of_atoms": 0.611, "formation_energy_eV_per_atom": -0.777, "structure_is_by_analogy": true}, {"formula": "Yb3Pd2Sn2", "space_group": "Pbcm", "share_of_atoms": 0.389, "formation_energy_eV_per_atom": -0.879, "structure_is_from": "the Materials Project"}], "energy_above_that_mixture_meV_per_atom": -78}, "notes_on_the_results": {"notes": ["DFT reaches this structure both by itself and after a learned potential has taken the relaxation's first steps. No distortion of lower symmetry was looked for, except any that an order of spins or orbitals brings, so the crystal may be unstable against one.", "The values with spin–orbit coupling rest on a further run, with no atom moved. All the others leave it out. In our tests on six compounds, our DFT code and VASP differed by 0.01 eV per atom on average in the coupling's effect on the formation energy. The states vary steeply with energy near the Fermi level, so their average can be far from the density at that level itself.", "Learned potentials relaxed some other structures of this formula and put them higher, and DFT didn't calculate them, so one may still be lower. The nearest are in space groups Imm2 and P-62m, and are estimated to lie about 10 and 15 meV per atom higher.", "The relaxed crystal is itself among the listed phases, one from the Materials Project, and the Materials Project or the COD lists a sample in its space group.", "No lower state came from starting with parallel or opposed spins."]}, "run_times": {"relaxation_and_ground_state": ["Our DFT code, r²SCAN single point, 8 runs (12 atoms): from 15 s (128 k-points, light settings) to 49 s (128 k-points, spin-polarised, light settings) on 4 vCPUs (AMD EPYC), summing to 4.2 min.", "Our DFT code, r²SCAN single point, 4 runs: from 14 s (12 atoms, 128 k-points, spin-polarised, light settings) to 90 s (24 atoms, 64 k-points, spin-polarised, light settings) on 16 vCPUs, summing to 3.0 min.", "Our DFT code, r²SCAN relaxation (12 atoms, 144 k-points, 5 steps): 17 s on 16 vCPUs (AMD EPYC).", "Our DFT code, r²SCAN relaxation (12 atoms, 60 k-points, 6 steps): 31 s on 4 vCPUs (AMD EPYC).", "Our DFT code, r²SCAN single point with band energies (12 atoms, 168 k-points, bands at 174 k-points): 26 s on 16 vCPUs (AMD EPYC).", "Our DFT code, r²SCAN single point with density of states (12 atoms, 64 k-points, 512-point k-mesh for the density of states): 17 s on 16 vCPUs (AMD EPYC).", "Our DFT code, r²SCAN+SOC single point with density of states (12 atoms, 64 k-points, 512-point k-mesh for the density of states): 44 s on 16 vCPUs (AMD EPYC).", "Together these used 94 vCPU-minutes."]}}